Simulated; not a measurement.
{"formula": "TiSb2", "space_group": "I4/mcm", "property": "electron–phonon coupling and superconductivity", "method": {"name": "Harmonic phonons and their coupling to the electrons by linear response in PBEsol, with spin–orbit coupling, and then the isotropic Eliashberg equations, with an assumed μ* of 0.13, the conventional value (arXiv:cond-mat/9604124), which we take at the phonons' root mean square energy", "program": "dft", "known_error": "In our tests on 11 heavy superconductors it gave 0.4 to 3.4 times the measured transition temperatures, and typically 0.8 times."}, "notes": ["The mesh of phonons stands for a supercell 11 Å wide. The electrons' smearing of 0.4 eV, with which the phonons were calculated, can hide a weak charge-density wave. For the sums over the Fermi surface, the phonons and their coupling were interpolated onto a much denser mesh.", "A transition temperature of zero means that none was found down to 0.1 K.", "It's in PBEsol since we don't run r²SCAN's linear response with spin–orbit coupling."], "caution": "Some of these results are doubtful; see the notes after them.", "structure": {"cell": {"a": 6.695, "c": 5.804}, "sites": [["Ti", "4a", 0, 0, 0.25], ["Sb", "8h", 0.1518, 0.6518, 0]], "relaxed_in": "r²SCAN", "starting_structure": "a measured one from the Crystallography Open Database"}, "values": {"electron_phonon_coupling_lambda": 0.1, "lambda_by_the_element_that_moves": {"Ti": 0.03, "Sb": 0.07}, "three_lowest_branches_share_of_lambda_percent": 26, "most_strongly_coupled_share_of_the_zone_that_gives_half_of_lambda_percent": 23, "superconducting_temperature_K": 0.0, "superconducting_temperature_at_other_mu_star_K": {"0.10": 0, "0.16": 0}, "superconducting_temperature_anisotropic_K": 0.0, "sommerfeld_coefficient_with_phonon_enhancement_mJ_per_K2_per_mol_of_formula_units": 1.5, "states_of_both_spins_at_fermi_level_per_eV_per_atom": 0.2, "plasma_energy_eV": 1.6, "root_mean_square_fermi_speed_1e6_m_per_s": 0.33, "coupling_weighted_logarithmic_mean_phonon_energy_meV": 16, "coupling_weighted_root_mean_square_phonon_energy_meV": 20, "lambda_times_mean_square_phonon_energy_meV2": 41, "phonon_energy_below_which_half_of_lambda_lies_meV": 16, "highest_phonon_energy_meV": 36}, "ground_state": {"method": "r²SCAN", "program": "dft", "energy_above_hull_meV_per_atom": 0, "magnetic_order": "none"}, "notes_on_the_results": {"notes": ["The values aren't for the structure given, but for the one to which it relaxes again in PBEsol without spin–orbit coupling, where its volume is 3.3% smaller.", "With an eighth of the points on the mesh for the Fermi surface, λ comes out 4% higher. The full mesh's density of states is within 3% of the converged one. The phonons' own mesh wasn't refined. At q = (0.5, 0, 0.5) in the reciprocal axes of the cell that is given, where a distortion would double the primitive cell, the phonons are merely interpolated, so an instability there could be missed.", "The remaining notes are on the crystal's structure and ground state.", "Learned potentials relaxed some other structures of this formula and put them higher, and DFT didn't calculate them, so one may still be lower."]}, "run_times": {"this_property": ["PBEsol single point, 2 runs (6 atoms): 5 s (4×4×4 k-mesh) and 6 s (9×9×9 k-mesh) on 4 vCPUs (Intel Xeon).", "PBEsol relaxation (6 atoms, 7×7×7 k-mesh, 6 steps): 10 s on 4 vCPUs (Intel Xeon Platinum 8488C).", "PBEsol+SOC DFPT electron–phonon coupling with its ground state, Boltzmann resistivity and Eliashberg equations (6 atoms, 432 k-points, 16-point q-mesh, 8,192-point fine k- and q-mesh): 6.1 h on 60 vCPUs (Intel Xeon).", "Together these used 365 vCPU-hours."]}}